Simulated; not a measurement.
{"formula": "CsTmS2", "space_group": "R-3m", "property": "point defect", "of": {"defect": "interstitial Cs"}, "method": {"name": "DD-RSH-CAM supercell at one k-point, with the atoms held where r²SCAN+rVV10 left them after a search in PBEsol, and corrected for its size", "program": "VASP 6.6.1, with our DFT code for the band gap and the permittivities, and pydefect 0.10.1 for the correction"}, "notes": ["Charges from +1 to −1 were calculated, in a supercell of 48 atoms whose images lie 11.5 Å apart. There, at one mean-value k-point, away from Γ, VASP relaxed six defect structures with PBEsol, and then, with r²SCAN+rVV10, the best at each charge that the defect held. A relaxation stops, often at its first step in the second functional, once it is predicted to gain under 4 meV more in the first or 8 meV in the second, and that gain is counted. One that runs out of steps may have up to 50 meV left. The size correction (after Kumagai and Oba) uses a static permittivity of 8.8 to 12.7 by axis.", "VASP then ran DD-RSH-CAM on two of the defect's structures and on the perfect cell, with the atoms held. Those are the states that were stable in r²SCAN or might become so, and the hybrid hasn't tested any other charge. The valence-band top is the perfect cell's highest level, moved by r²SCAN's step from its k-point to the true top, and the gap of 3.7 eV is DD-RSH-CAM's by our DFT code. The 4f electrons of Tm are held in the core, so any band edge, level or trapping that they would bring is left out. DD-RSH-CAM's share of exact exchange falls from 100% at short range to 21% at long range, which is the inverse of the crystal's electronic permittivity, and is half way between at 0.4 Å.", "Only its likeliest places were calculated, so a lower one may have been missed. Only the nearest neighbours are listed, so longer bonds may be left out.", "A shallow level's depth isn't the hybrid's own, since the model takes its mass and permittivity from the study in r²SCAN.", "The remaining notes are on the crystal's structure and ground state.", "Tm is calculated as trivalent, with its 4f electrons held in the core, so their moment and levels are left out. Its PAW file is pslibrary's, regenerated with an added f projector that was set by agreement with VASP.", "Tm's empty 4f level may really lie below the conduction band, and narrow the gap.", "The gap in r²SCAN+rVV10 is usually too narrow, unless a real 4f level lies inside it."], "caution": "Some of these results are doubtful; see the notes after them.", "structure": {"cell": {"a": 3.995, "c": 23.999}, "sites": [["Cs", "3a", 0, 0, 0], ["Tm", "3b", 0, 0, 0.5], ["S", "6c", 0, 0, 0.2269]], "relaxed_in": "r²SCAN+rVV10", "starting_structure": "a calculated one from the Materials Project"}, "values": {"host_band_gap_eV": 3.68, "stable_charges": [1, 0], "transition_levels": [{"charges": "+1/0", "above_valence_band_eV": 3.63, "below_conduction_band_eV": 0.05, "kind": "shallow donor"}]}, "ground_state": {"method": "r²SCAN+rVV10", "program": "our DFT code", "energy_above_hull_meV_per_atom": 0, "magnetic_order_without_4f_moments": "none"}, "notes_on_the_results": {"notes": ["As the Fermi level rises through the gap, the defect's charge goes from +1 to 0. (+1/0) is shallow: no deeper state of its electron was found, and a hydrogen-like model with a calculated band mass of 0.44 free-electron masses binds it by roughly 0.048 eV. No negative state was found to be stable in the gap.", "Counting from the valence-band top, the study from r²SCAN+rVV10's energies, in HSE06's gap of 3.0 eV, has (+1/0) shallow, about 0.048 eV from the conduction-band bottom by a hydrogen-like model.", "At a charge of +1, it has 4 S at 3.07 to 3.17 Å, 3 Cs at 3.16 to 3.20 Å and 1 Tm at 3.56 Å, and 3 Cs atoms have moved 0.7 to 0.9 Å away from it.", "In DD-RSH-CAM some of the charge is in a band at a charge of 0, so that state is left out.", "These further numbers aren't settled. A state at a charge of 0 isn't counted, since some of the charge is in a band. If it is counted, then by DD-RSH-CAM's own states, at +1 and 0, (+1/0) lies 0.16 eV below the conduction-band bottom. The energy of so spread an electron depends on the cell. At its one k-point, the perfect crystal's lowest empty level lies 0.33 eV above the conduction-band bottom, and the electron gains up to 0.35 eV by exchange with itself.", "Another form of this crystal is 2 meV per atom lower, so this one may be unstable to a distortion that this supercell can't hold."], "on_the_method": {"known_error": "This sort of defect wasn't checked systematically, but donors' levels deeper than 0.1 eV were 0.4 eV from measured ones on average, and anion vacancies' 0.2 eV."}}, "run_times": {"this_property": ["Our DFT code, r²SCAN DFPT permittivity and Born charges with their ground state (4 atoms, 100 k-points, 240-point k-mesh for the field's response in a reduced basis, 1,600-point k-mesh for the sum of the electric susceptibility): 1.8 min on 4 vCPUs (AMD EPYC).", "Our DFT code, RPA@r²SCAN dielectric matrix at one q-point with its ground state (4 atoms, 4 k-points, 993 empty bands, 150 eV screening cutoff): 6 s on 16 vCPUs (Intel Xeon).", "Our DFT code, DD-RSH-CAM single point (4 atoms, 100 k-points): 26 s on 16 vCPUs (Intel Xeon).", "Our DFT code, DD-RSH-CAM's screened stand-in single point with band energies (4 atoms, 100 k-points, bands at 1 k-point): 37 s on 16 vCPUs (Intel Xeon).", "Our DFT code, r²SCAN single point, 2 runs (4 atoms): 5 s (100 k-points) and 6 s (392 k-points) on 4 vCPUs (AMD EPYC).", "Our DFT code, r²SCAN single point with band energies, 3 runs (4 atoms): from 6 s (100 k-points, bands at 13 k-points) to 7 s (100 k-points, bands at 60 k-points) on 4 vCPUs (AMD EPYC), summing to 19 s.", "Our DFT code, HSE06 single point with band energies (4 atoms, 100 k-points, bands at 1 k-point): 16 s on 16 vCPUs (AMD EPYC).", "Our DFT code, r²SCAN DFPT Γ-point phonons, permittivity and Born charges with their ground state (4 atoms, 100 k-points, 240-point k-mesh for the field's response in a reduced basis, 1,600-point k-mesh for the sum of the electric susceptibility): 3.3 min on 4 vCPUs (AMD EPYC).", "pydefect, finite-size charge corrections, 7 runs: 1 to 2 s each on 4 vCPUs, summing to 13 s.", "Its runs, timed or not, include those on the perfect crystal, and the semilocal search for the defect's structures."]}}